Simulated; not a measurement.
{"formula": "Hf2TiN2", "space_group": "C2/m", "property": "electric field gradients and quadrupole couplings", "method": {"name": "r²SCAN", "program": "dft", "known_error": "In our tests on 74 crystals, 83 quadrupole couplings of various elements lay typically 10% from the measured ones, and within 25% four times in five, though small ones can be far off."}, "notes": ["The gradients are for atoms at rest. Vzz is the tensor's principal value of largest size. A coupling is the size of eQVzz/h, for the isotope's tabulated quadrupole moment Q (Stone, IAEA, INDC(NDS)-0833, 2021). A site's number counts its element's sites in the structure's order.", "Spin–orbit coupling is left out, which can move the gradients at and beside Hf. In our tests it moved some heavy elements' by next to nothing, and Bi's in Bi₂Se₃ by over half."], "caution": "Some of these results are doubtful; see the notes after them.", "values": {"sites": {"Hf1": {"Vzz_1e21_V_per_m2": -11.6, "asymmetry": 0.02, "isotope": "177Hf", "quadrupole_coupling_size_MHz": 946, "highest_NQR_line_MHz": 203}, "Hf2": {"Vzz_1e21_V_per_m2": 8.96, "asymmetry": 0.69, "isotope": "177Hf", "quadrupole_coupling_size_MHz": 730, "highest_NQR_line_MHz": 148}, "Ti": {"Vzz_1e21_V_per_m2": -5.5, "asymmetry": 0.28, "isotope": "49Ti", "quadrupole_coupling_size_MHz": 32.8, "highest_NQR_line_MHz": 6.98}, "N1": {"Vzz_1e21_V_per_m2": -1.82, "asymmetry": 0.08, "Vzz_axis": "along its bonds to Hf and Ti", "isotope": "14N", "quadrupole_coupling_size_MHz": 0.898, "highest_NQR_line_MHz": 0.69}, "N2": {"Vzz_1e21_V_per_m2": 1.37, "asymmetry": 0.42, "Vzz_axis": "along b", "isotope": "14N", "quadrupole_coupling_size_MHz": 0.676, "highest_NQR_line_MHz": 0.578}}}, "structure": {"cell": {"a": 10.046, "b": 4.618, "c": 6.15, "beta": 114.09}, "sites": [["Hf", "4i", 0.0182, 0, 0.2659], ["Hf", "4i", 0.3258, 0, 0.8957], ["Ti", "4i", 0.3525, 0, 0.3972], ["N", "4i", 0.1696, 0, 0.0856], ["N", "4i", 0.4943, 0, 0.7496]], "relaxed_in": "r²SCAN", "starting_structure": "a calculated one from the Alexandria database"}, "ground_state": {"method": "r²SCAN", "program": "dft", "energy_above_hull_meV_per_atom": 28, "magnetic_order": "none"}, "notes_on_the_results": {"notes": ["By Löwdin's projections, N1's p orbital along the axis of Vzz holds 1.44 electrons, and the two across it 1.40 each on average; N2's p orbital along the axis of Vzz holds 1.39 electrons, and the two across it 1.42 each on average. These counts move charge from anions to cations, so they compare only between sites with like neighbours, and to about 0.03 electron. In our tests an imbalance of under 0.2 electron followed the gradient poorly.", "At Hf1, Hf2 and Ti, a coarser mesh of k-points may change the gradient by up to a quarter, or by 0.04 × 10²¹ V/m² where it is small."]}, "run_times": {"this_property": ["r²SCAN single point with electric field gradients, 2 runs (10 atoms): 27 s (1,485 k-points) and 37 s (3,240 k-points) on 16 vCPUs (AMD EPYC).", "r²SCAN single point (10 atoms, 768 k-points): 19 s on 16 vCPUs (AMD EPYC).", "Together these used 22 vCPU-minutes."]}}